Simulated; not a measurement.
{"formula": "BaPdSeO6", "space_group": "P312", "property": "refractive index and optical absorption", "method": {"name": "r²SCAN by independent particles, moved to HSE06's gap, without excitons, local fields, phonons or spin–orbit coupling", "program": "dft", "known_error": "In our tests on 54 crystals with direct gaps over 1.2 eV, it missed the refractive index measured below the gap by 3% on average, while Abbe numbers were about a quarter too high, and absorption near the edge was often only half the measured."}, "notes": ["If this gap lies between the filled and the empty d levels of Pd, excitations within that shell can absorb light far below it.", "The onsets share the error of HSE06's gap. We have no test on such crystals, and in our tests on nine compounds of Pd, Pt or Ir without moments, none an oxide, fluoride or chloride, HSE06 missed the measured gap by 0.3 eV on average, either way.", "Coordinates of k are in the reciprocal axes of the conventional cell.", "The remaining notes are on the crystal's structure and ground state.", "In our tests on compounds of Rh, Ir, Pd, Pt or Au with oxygen or a halogen, the gap in r²SCAN was typically 30 to 50% narrower than HSE06's, which may itself be too wide."], "caution": "Some of these results are doubtful; see the notes after them.", "values": {"refractive_index_at_long_wavelengths": 2.15, "electronic_permittivity": 4.64, "refractive_index_at_589_nm": 2.27, "refractive_index_at_589_nm_by_polarisation": {"across c": 2.36, "along c": 2.07}, "birefringence_at_long_wavelengths": 0.231, "birefringence_at_589_nm": 0.293, "abbe_number": 13, "onset_of_direct_absorption_at_1_per_μm_eV": 3.34, "onset_above_band_gap_eV": 0.1, "onset_of_direct_absorption_at_10_per_μm_eV": 3.63, "direct_absorption_at_589_nm_per_μm": 0, "efficiency_of_an_ideal_solar_cell_0.5_μm_thick_by_direct_absorption_percent": 2.1}, "structure": {"cell": {"a": 5.055, "c": 5.807}, "sites": [["Ba", "1a", 0, 0, 0], ["Pd", "1d", "1/3", "2/3", 0.5], ["Se", "1f", "2/3", "1/3", 0.5], ["O", "6l", 0.3886, 0.0277, 0.6796]], "relaxed_in": "r²SCAN", "starting_structure": "a calculated one from the Alexandria database"}, "ground_state": {"method": "r²SCAN", "program": "dft", "energy_above_hull_meV_per_atom": 113, "magnetic_order": "none"}, "notes_on_the_results": {"notes": ["Every transition is moved up by 1.30 eV, which makes the least direct gap 3.24 eV, as in HSE06. That is also its band gap.", "The transition across r²SCAN's least direct gap, at a point near k = (0.33, 0.33, 0.02), is weak: its Kane energy 2|p|²/m is 0.06 eV, as a mean over polarisations (0.00 across c and 0.17 along c). The first transition at that point whose mean Kane energy is 1 eV or more lies 2.52 eV higher.", "Some polarisation reaches 1 per μm at 3.25 eV, and at 3.44 eV all of them do, a spread of 0.19 eV. By axis, it is first reached at 3.44 eV across c and 3.25 eV along c.", "Up to 10 eV, the mean ε₂, smoothed by 0.1 eV, has 6 peaks, of which the lowest in energy and the most prominent are 5.0 at 4.0 eV, 7.6 at 5.0 eV, 4.3 at 6.6 eV and 2.9 at 7.8 eV.", "Spin–orbit coupling, which is left out, narrows the band gap by 0.05 eV, and may move the onsets by as much."]}, "run_times": {"this_property": ["HSE06 single point with band energies (9 atoms, 81 k-points, bands at 5 k-points): 25 s on 16 vCPUs (AMD EPYC).", "r²SCAN single point with independent-particle optics (9 atoms, 150 k-points, 75-point k-mesh for the optics, 78 bands, k·p interpolation between the k-points): 31 s on 4 vCPUs (AMD EPYC).", "r²SCAN single point with independent-particle optics (9 atoms, 150 k-points, 1 k-point for the optics, 24 empty bands): 13 s on 4 vCPUs (AMD EPYC).", "Together these used 9.6 vCPU-minutes."]}}